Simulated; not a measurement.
{"subject": "Diffusion of Si in place of Ti, with one Ti vacancy, along the Σ13 (320)[001] symmetric tilt boundary of TiN (rock salt)", "series": ["Vacancies, alone or with a guest, diffusing along the Σ13 (320)[001] symmetric tilt boundary of TiN (rock salt), in which the moving element changes", "Diffusion of Si in place of Ti, with one Ti vacancy, along grain boundaries of TiN (rock salt), in which the boundary changes"], "method": "Plane-wave PAW r²SCAN, at a cutoff of 510 eV, with no spin–orbit coupling, zero-point energy, tunnelling or entropy. The periodic cell has 252 sites and one defect, 9.9 Å from its images. Its size is fixed, as are the atoms at its second boundary, 12.8 Å away. The perfect crystal's cell has 128 sites, and meshes that are about as dense. A learned potential proposed the defect's forms and the hops between them, some of several atoms at once, within about 4.5 Å of the boundary. An optimiser of ours then relaxed on r²SCAN's forces the forms that might be lowest, and the forms and saddles of the lowest routes, aiming at 0.03 eV/Å, on 4 k-points and with a Gaussian smearing of 0.25 eV. Those runs had no spin. It passed by those of the host's hops that the potential, corrected by the case's DFT results, put about 0.3 eV or more under their route's top. For some lesser hop it found only a path that stays under the route's top, and no saddle. Hops in which atoms pass from site to site in a ring round the cell were left out. Each relaxed hop was traced from end to end, in steps that move no atom by more than about 1 Å, so a short one may have no points but its ends and its top. No frequencies were calculated. Each energy is a single point on 23 k-points, with a search for lower electronic states, extrapolated from a smearing of 0.15 eV. There the program solves a few k-points and interpolates to the rest, and the search's trials take a coarser mesh. The other methods are such single points on r²SCAN's deciding structures, on 23 k-points, scaled to their own volume of TiN: PBEsol (480 eV, lengths × 0.9931) and RPBE (480 eV, lengths × 1.01). Lengths, charges and moments are r²SCAN's. A route is a chain of hops that carries Si on without end, at least partly along the named direction, and its migration barrier is its highest point over that defect's lowest form. A guest and its vacancy or extra atom travel together, within about half the cell's width, so routes on which they part are left out. Of the host's atoms only Ti was sent from site to site, so forms and routes with antisites weren't sought, though any that turned up count. They could raise or lower the barrier. Each migration barrier counts from the lowest state in its own cell, so where the boundary binds the mover it can have a higher one than the crystal and still carry more.", "known_errors": "In random cases without a gap, a second search, twice as hard and on another potential, changed the easiest direction's value by 0.03 eV on average (2% of the mean value), and by over 0.1 eV in 4 of 32, and the other direction's by 0.02 eV on average (1% of the mean value), and by over 0.1 eV in 3 of 32. In tests, mostly of metals' grain boundaries, a new search in a cell of about twice the area changed the easiest direction's value by 0.15 eV on average (8% of the mean value), and by over 0.1 eV in 7 of 12, and the other direction's by 0.13 eV on average (6% of the mean value), and by over 0.1 eV in 3 of 11. One ordered boundary or interface at 0 K isn't a real one, which is more disordered and has many routes.", "lab_check": "Too few measurements could be compared to pass or fail our migration barriers in conducting compounds. The mean error of r²SCAN was 1.56 eV for 3 loosely measured activation energies of guests in films of TiN (205% of their size, with all of ours too high). Such measurements disagree widely, and a film may have open gaps between its grains.", "clean_boundary": {"method": "r²SCAN", "crystal": "rock salt", "sigma": 13, "disorientation_deg": 22.62, "energy_J_m2": 2.097, "excess_volume_A": 0.46, "work_of_separation_J_m2": 2.26, "roomiest_hole_radius_A": 2.15, "roomiest_hole_radius_in_the_bulk_A": 1.83, "repeat_in_coincidence_cells": 1, "found_by": "A search of 489 trials on interatomic potentials, ranked by the learned PET-MAD, varied the grains' slide, the boundary's number of atoms and its repeat, at the crystal's composition. r²SCAN relaxed the lowest candidates, and this is the lowest of those that ended soundly, or the simplest that ties with it."}, "in_the_perfect_crystal": [{"defect": "Si in place of Ti, with one Ti vacancy", "searched": {"PET-MAD": {"starts": 20, "forms": 7, "paths": 37}, "r²SCAN": {"forms": 3, "paths": 2}}, "forms": [{"form": "A", "Si": {"neighbours_A": {"N": [1.85, 1.93, 1.97, 1.98, 1.98, 1.98]}, "next_atom_beyond_those_A": 3.0, "Voronoi_volume_A3": 7.4, "from_the_nearest_Ti_site_A": 0.01, "Bader_charge_e": 3.08}, "emptiest_Ti_site_before_it_was_emptied": {"neighbours_A": {"N": [2.12, 2.12, 2.12, 2.12, 2.12, 2.12]}, "next_atom_beyond_those_A": 2.99, "Voronoi_volume_A3": 9.5}, "nearest_atom_to_that_site_now_A": 2.16, "Si_to_that_A": 4.23, "over_the_lowest_form_eV": {"r²SCAN": 0.0}}, {"form": "B", "Si": {"neighbours_A": {"N": [1.86, 1.86, 1.95, 1.95, 2.11, 2.14]}, "next_atom_beyond_those_A": 2.9, "Voronoi_volume_A3": 7.7, "from_the_nearest_Ti_site_A": 0.18, "Bader_charge_e": 3.04}, "emptiest_Ti_site_before_it_was_emptied": {"neighbours_A": {"N": [2.12, 2.12, 2.12, 2.12, 2.12, 2.12]}, "next_atom_beyond_those_A": 2.99, "Voronoi_volume_A3": 9.5}, "nearest_atom_to_that_site_now_A": 2.17, "Si_to_that_A": 2.82, "over_the_lowest_form_eV": {"r²SCAN": 0.41}}], "main_hops": [{"hop": 1, "between_forms": ["B", "B"], "atoms_that_move_A": [["Ti", 2.9]], "Ti_at_the_top": {"neighbours_A": {"N": [1.83, 1.94, 2.07, 2.07]}, "next_atom_beyond_those_A": 2.4, "Voronoi_volume_A3": 10.8, "Bader_charge_e": 1.82}, "top_over_its_two_ends_eV": {"r²SCAN": [3.29, 3.29]}, "top_over_the_lowest_form_eV": {"r²SCAN": 3.7}}], "lowest_route_in_any_direction": {"hops_in_a_repeat": 5, "repeat_A": 3.0, "highest_hop": 1, "migration_barrier_eV": {"r²SCAN": 3.7, "PBEsol": 3.97, "RPBE": 3.32}}}], "at_the_boundary": [{"defect": "Si in place of Ti, with one Ti vacancy", "searched": {"PET-MAD": {"starts": 291, "forms": 327, "paths": 1342}, "r²SCAN": {"forms": 32, "paths": 22, "further_tops_looked_at": 13}}, "forms": [{"form": "A", "Si": {"height_A": 0.73, "neighbours_A": {"N": [1.69, 1.7]}, "next_atom_beyond_those_A": 2.61, "Voronoi_volume_A3": 12.7, "from_the_nearest_Ti_site_A": 1.36, "Bader_charge_e": 1.69}, "emptiest_Ti_site_before_it_was_emptied": {"height_A": 2.06, "neighbours_A": {"N": [1.95, 2.01, 2.09, 2.12, 2.12]}, "next_atom_beyond_those_A": 2.86, "Voronoi_volume_A3": 10.5}, "nearest_atom_to_that_site_now_A": 1.87, "Si_to_that_A": 1.95, "over_the_lowest_form_eV": {"r²SCAN": 0.0}}, {"form": "B", "Si": {"height_A": 1.04, "neighbours_A": {"N": [1.82, 1.84, 1.85, 2.0, 2.01]}, "next_atom_beyond_those_A": 2.65, "Voronoi_volume_A3": 8.6, "from_the_nearest_Ti_site_A": 0.03, "Bader_charge_e": 2.64}, "emptiest_Ti_site_before_it_was_emptied": {"height_A": 1.05, "neighbours_A": {"N": [1.95, 1.96, 2.06, 2.12, 2.12]}, "next_atom_beyond_those_A": 2.77, "Voronoi_volume_A3": 10.4}, "nearest_atom_to_that_site_now_A": 1.92, "Si_to_that_A": 4.23, "over_the_lowest_form_eV": {"r²SCAN": 0.23}}, {"form": "C", "Si": {"height_A": 2.74, "neighbours_A": {"N": [1.82, 1.91, 1.95, 1.95, 1.97]}, "next_atom_beyond_those_A": 2.56, "Voronoi_volume_A3": 8.2, "from_the_nearest_Ti_site_A": 0.33, "Bader_charge_e": 3.04}, "emptiest_Ti_site_before_it_was_emptied": {"height_A": 2.57, "neighbours_A": {"N": [2.05, 2.06, 2.12, 2.12, 2.15, 2.2]}, "next_atom_beyond_those_A": 2.91, "Voronoi_volume_A3": 9.5}, "nearest_atom_to_that_site_now_A": 2.05, "Si_to_that_A": 2.68, "over_the_lowest_form_eV": {"r²SCAN": 1.52}}, {"form": "D", "Si": {"height_A": 2.43, "neighbours_A": {"N": [1.76, 1.8, 1.82, 1.83]}, "next_atom_beyond_those_A": 2.41, "Voronoi_volume_A3": 7.8, "from_the_nearest_Ti_site_A": 0.34, "Bader_charge_e": 3.09}, "emptiest_Ti_site_before_it_was_emptied": {"height_A": 2.06, "neighbours_A": {"N": [1.95, 2.01, 2.09, 2.12, 2.12]}, "next_atom_beyond_those_A": 2.86, "Voronoi_volume_A3": 10.5}, "nearest_atom_to_that_site_now_A": 1.99, "Si_to_that_A": 5.08, "over_the_lowest_form_eV": {"r²SCAN": 1.61}}, {"form": "E", "Si": {"height_A": 2.44, "neighbours_A": {"N": [1.77, 1.77, 1.8, 1.87]}, "next_atom_beyond_those_A": 2.42, "Voronoi_volume_A3": 8.1, "from_the_nearest_Ti_site_A": 0.46, "Bader_charge_e": 3.09}, "emptiest_Ti_site_before_it_was_emptied": {"height_A": 2.99, "neighbours_A": {"N": [2.0, 2.12, 2.12, 2.17, 2.18, 2.18]}, "next_atom_beyond_those_A": 2.92, "Voronoi_volume_A3": 9.6}, "nearest_atom_to_that_site_now_A": 2.07, "Si_to_that_A": 2.57, "over_the_lowest_form_eV": {"r²SCAN": 2.11}}], "main_hops": [{"hop": 1, "between_forms": ["one that isn't listed", "A"], "atoms_that_move_A": [["Ti", 2.59], ["Si", 1.53]], "Si_at_the_top": {"height_A": 1.04, "neighbours_A": {"N": [1.8, 1.89, 1.9, 1.9, 2.13]}, "next_atom_beyond_those_A": 2.5, "Voronoi_volume_A3": 8.2, "Bader_charge_e": 2.5}, "top_over_the_lowest_form_eV": {"r²SCAN": 2.32}}, {"hop": 2, "between_forms": ["A", "B"], "atoms_that_move_A": [["Ti", 2.66], ["Si", 1.34]], "Si_at_the_top": {"height_A": 1.09, "neighbours_A": {"N": [1.78, 1.79, 1.86, 1.99, 2.09]}, "next_atom_beyond_those_A": 2.68, "Voronoi_volume_A3": 8.7, "Bader_charge_e": 2.61, "moment_muB": -0.0}, "top_over_its_two_ends_eV": {"r²SCAN": [2.4, 2.17]}, "top_over_the_lowest_form_eV": {"r²SCAN": 2.4}}, {"hop": 3, "between_forms": ["E", "C"], "atoms_that_move_A": [["Si", 2.32]], "Si_at_the_top": {"height_A": 2.6, "neighbours_A": {"N": [1.69, 1.69, 1.77]}, "next_atom_beyond_those_A": 2.49, "Voronoi_volume_A3": 9.5, "Bader_charge_e": 2.98}, "top_over_its_two_ends_eV": {"r²SCAN": [0.95, 1.54]}, "top_over_the_lowest_form_eV": {"r²SCAN": 3.06}}, {"hop": 4, "between_forms": ["D", "E"], "atoms_that_move_A": [["Ti", 2.79]], "Ti_at_the_top": {"height_A": 1.77, "neighbours_A": {"N": [1.97, 2.02]}, "next_atom_beyond_those_A": 2.42, "Voronoi_volume_A3": 13.9, "Bader_charge_e": 1.41, "moment_muB": 0.41}, "top_over_its_two_ends_eV": {"r²SCAN": [2.68, 2.18]}, "top_over_the_lowest_form_eV": {"r²SCAN": 4.28}}], "lowest_route_along_[001]": {"hops_in_a_repeat": 21, "repeat_A": {"[001]": 4.23, "[2-30]": 0.0}, "highest_hop": 2, "migration_barrier_eV": {"r²SCAN": 2.4, "PBEsol": 2.19, "RPBE": 2.24}}, "lowest_route_along_[2-30]": {"hops_in_a_repeat": 31, "repeat_A": {"[001]": 2.12, "[2-30]": 7.63}, "highest_hop": 4, "migration_barrier_eV": {"r²SCAN": 4.28, "PBEsol": 4.2, "RPBE": 3.87}}}], "result": {"in the perfect crystal": {"migration_barrier_eV": {"r²SCAN": 3.7, "PBEsol": 3.97, "RPBE": 3.32}}, "along [001]": {"migration_barrier_eV": {"r²SCAN": 2.4, "PBEsol": 2.19, "RPBE": 2.24}}, "along [2-30]": {"migration_barrier_eV": {"r²SCAN": 4.28, "PBEsol": 4.2, "RPBE": 3.87}}, "segregation_energy_eV_negative_if_bound": {"r²SCAN": -1.52, "PBEsol": -1.09, "RPBE": -1.25}, "easiest_top_over_the_lowest_state_in_the_perfect_crystal_eV": {"r²SCAN": 0.88, "PBEsol": 1.1, "RPBE": 0.99}, "easiest_direction_less_the_perfect_crystal_eV": {"r²SCAN": -1.31, "PBEsol": -1.78, "RPBE": -1.08}, "agreement": "The methods agree on the sign. In r²SCAN, PBEsol and RPBE the migration barrier is lower along the boundary. They span 0.70 eV, or 39% of the largest.", "with_the_segregation_energy_counted": {"about": "That difference plus the segregation energy is the change in the activation energy of the flux that this defect carries, while it's dilute and in equilibrium with the perfect crystal. A strongly bound one soon fills its sites, and then gains less. Another defect may carry more.", "easiest_direction_less_the_perfect_crystal_eV": {"r²SCAN": -2.82, "PBEsol": -2.87, "RPBE": -2.33}, "agreement": "The methods agree on the sign. In r²SCAN, PBEsol and RPBE that flux has a lower activation energy along the boundary. They span 0.54 eV, or 19% of the largest."}, "log10_rates": {"about": "The common logarithm of (kT/h) exp(−E/kT), per second, with that migration barrier as E. The prefactor is assumed, and entropies and correlation are left out, so it may be off by a few powers of ten. It's for a defect that is already there.", "at_100_C": {"easiest direction": {"r²SCAN": -19.5, "PBEsol": -16.7, "RPBE": -17.4, "spread": 2.8}, "perfect crystal": {"r²SCAN": -37.1, "PBEsol": -40.7, "RPBE": -31.9, "spread": 8.8}}, "at_400_C": {"easiest direction": {"r²SCAN": -4.8, "PBEsol": -3.2, "RPBE": -3.6, "spread": 1.6}, "perfect crystal": {"r²SCAN": -14.6, "PBEsol": -16.6, "RPBE": -11.7, "spread": 4.9}}}}, "structures": {"of": "Si in place of Ti, with one Ti vacancy, at the boundary, relaxed in r²SCAN", "cell_A": [[6.3483, -7.6297, 0.0], [6.3483, 7.6297, 0.0], [0.0, 0.0, 25.5731]], "boundary_at_z_A": 12.79, "symbols": "N N N N N N N N N N N N N N N N N N Ti Ti Ti Ti Ti Ti Ti Ti Ti Ti Ti Ti Ti Ti Ti N N N N N N N N N N N N N N N N N N N N N N N N N N N N N N N N N N N N N N N N N N N N N N N N N N N N N N N N N N N N N N N N N N N N N N N N N N N N N N N N N N N N N N N N N N N N N N N N N N N N N N N N N N N N Ti Ti Ti Ti Ti Ti Ti Ti Ti Ti Ti Ti Ti Ti Ti Ti Ti Ti Ti Ti Ti Ti Ti Ti Ti Ti Ti Ti Ti Ti Ti Ti Ti Ti Ti Ti Ti Ti Ti Ti Ti Ti Ti Ti Ti Ti Ti Ti Ti Ti Ti Ti Ti Ti Ti Ti Ti Ti Ti Ti Ti Ti Ti Ti Ti Ti Ti Ti Ti Ti Ti Ti Ti Ti Ti Ti Ti Ti Ti Ti Ti Ti Ti Ti Ti Ti Ti Ti Ti Ti Ti Ti Ti Ti Ti Ti Ti Ti Ti Ti Ti Ti Ti Ti Ti Ti Ti Ti Ti Si", "lowest_form_A": [[1.06, 1.81, 0.38], [1.06, 4.76, 0.58], [3.17, 0.18, 1.67], [-1.06, 6.21, 23.64], [3.17, 3.3, 24.41], [3.17, 0.32, 24.59], [5.29, 1.81, 0.38], [5.29, 4.76, 0.58], [7.41, 0.18, 1.67], [3.17, 6.21, 23.64], [7.41, 3.3, 24.41], [7.41, 0.32, 24.59], [9.52, 1.81, 0.38], [9.52, 4.76, 0.58], [11.64, 0.18, 1.67], [7.41, 6.21, 23.64], [11.64, 3.3, 24.41], [11.64, 0.32, 24.59], [3.17, 1.77, 0.35], [-1.06, 4.66, 0.65], [1.06, 0.19, 1.71], [1.06, 3.33, 24.52], [1.06, 0.33, 24.52], [7.41, 1.77, 0.35], [3.17, 4.66, 0.65], [5.29, 0.19, 1.71], [5.29, 3.33, 24.52], [5.29, 0.33, 24.52], [11.64, 1.77, 0.35], [7.41, 4.66, 0.65], [9.52, 0.19, 1.71], [9.52, 3.33, 24.52], [9.52, 0.33, 24.52], [3.17, 3.1, 2.01], [-1.06, 5.99, 2.51], [1.06, 1.38, 3.3], [1.06, 4.31, 3.74], [1.06, 7.22, 4.42], [3.18, 2.56, 5.02], [-1.06, 5.43, 5.53], [1.06, 0.78, 6.17], [1.06, 3.7, 6.73], [1.06, 6.61, 7.32], [3.18, 1.99, 7.96], [-1.06, 4.86, 8.51], [1.06, 0.19, 9.05], [1.06, 3.16, 9.76], [1.06, 6.0, 10.22], [3.05, 1.41, 10.82], [-1.06, 4.34, 11.62], [-1.11, 7.37, 11.75], [1.06, 5.82, 13.13], [1.05, 2.89, 13.4], [-1.07, 7.46, 14.43], [-1.05, 4.55, 14.78], [3.16, 1.65, 15.31], [1.06, 6.28, 16.05], [1.06, 3.33, 16.53], [1.06, 0.42, 17.19], [-1.06, 5.08, 17.79], [3.17, 2.18, 18.34], [1.06, 6.86, 18.93], [1.06, 3.92, 19.52], [1.06, 1.02, 20.09], [-1.06, 5.64, 20.72], [3.17, 2.77, 21.28], [1.06, 7.44, 21.84], [1.06, 4.46, 22.56], [1.06, 1.6, 23.02], [7.41, 3.1, 2.01], [3.17, 5.99, 2.52], [5.29, 1.38, 3.3], [5.29, 4.31, 3.75], [5.29, 7.22, 4.41], [7.4, 2.56, 5.02], [3.18, 5.45, 5.56], [5.29, 0.78, 6.18], [5.29, 3.7, 6.76], [5.29, 6.62, 7.29], [7.4, 1.96, 7.97], [3.17, 4.87, 8.52], [5.29, 0.13, 8.99], [5.29, 3.18, 9.77], [5.3, 6.02, 10.22], [7.48, 1.33, 10.76], [3.17, 4.32, 11.63], [3.29, 7.29, 11.78], [5.29, 5.8, 13.15], [5.26, 2.9, 13.43], [3.18, 7.47, 14.42], [3.17, 4.54, 14.78], [7.41, 1.66, 15.32], [5.28, 6.27, 16.07], [5.28, 3.34, 16.54], [5.29, 0.43, 17.17], [3.17, 5.08, 17.79], [7.41, 2.18, 18.34], [5.29, 6.85, 18.94], [5.29, 3.92, 19.52], [5.29, 1.02, 20.09], [3.17, 5.64, 20.72], [7.41, 2.77, 21.28], [5.29, 7.44, 21.84], [5.29, 4.46, 22.56], [5.29, 1.6, 23.02], [11.64, 3.1, 2.01], [7.41, 5.99, 2.52], [9.52, 1.38, 3.29], [9.52, 4.3, 3.75], [9.52, 7.22, 4.42], [11.64, 2.56, 5.01], [7.4, 5.45, 5.56], [9.52, 0.78, 6.17], [9.51, 3.71, 6.75], [9.52, 6.61, 7.32], [11.63, 1.99, 7.95], [7.4, 4.85, 8.51], [9.51, 0.18, 9.07], [9.51, 3.15, 9.79], [9.53, 6.04, 10.25], [11.63, 1.41, 10.86], [7.41, 4.31, 11.62], [7.42, 7.31, 11.79], [9.54, 5.83, 13.15], [9.52, 2.88, 13.39], [7.4, 7.46, 14.44], [7.4, 4.55, 14.81], [11.64, 1.65, 15.3], [9.53, 6.27, 16.07], [9.53, 3.34, 16.54], [9.52, 0.42, 17.18], [7.41, 5.08, 17.8], [11.64, 2.18, 18.34], [9.52, 6.85, 18.94], [9.52, 3.92, 19.52], [9.52, 1.02, 20.08], [7.41, 5.64, 20.72], [11.64, 2.77, 21.28], [9.52, 7.44, 21.84], [9.52, 4.46, 22.56], [9.52, 1.6, 23.02], [1.06, 3.05, 2.01], [1.06, 5.93, 2.31], [3.17, 1.37, 3.31], [-1.06, 4.34, 3.73], [-1.06, 7.2, 4.44], [1.07, 2.53, 5.0], [1.06, 5.46, 5.55], [3.19, 0.78, 6.21], [3.19, 3.7, 6.77], [-1.05, 6.62, 7.25], [1.06, 1.99, 7.91], [1.05, 4.83, 8.51], [3.24, 0.21, 9.0], [3.23, 3.07, 9.84], [-1.0, 6.08, 10.2], [1.01, 1.31, 10.71], [1.04, 4.41, 11.69], [-1.02, 5.87, 13.13], [3.16, 2.98, 13.44], [1.07, 7.47, 14.37], [1.06, 4.58, 14.81], [1.06, 1.69, 15.12], [-1.04, 6.27, 16.06], [3.16, 3.31, 16.52], [3.17, 0.43, 17.22], [1.06, 5.12, 17.77], [1.06, 2.18, 18.32], [-1.05, 6.87, 18.97], [-1.06, 3.92, 19.54], [3.17, 0.98, 20.1], [1.06, 5.65, 20.69], [1.06, 2.76, 21.32], [-1.06, 7.42, 21.77], [-1.06, 4.51, 22.58], [3.17, 1.62, 23.0], [1.06, 6.32, 23.51], [5.29, 3.06, 2.01], [5.29, 5.94, 2.32], [7.41, 1.38, 3.31], [3.18, 4.33, 3.72], [3.17, 7.21, 4.44], [5.29, 2.51, 5.0], [5.29, 5.48, 5.53], [7.4, 0.78, 6.21], [7.39, 3.71, 6.77], [3.17, 6.66, 7.33], [5.3, 1.93, 8.03], [5.29, 4.92, 8.53], [7.35, 0.14, 9.08], [7.34, 3.12, 9.79], [3.09, 6.02, 10.24], [5.3, 4.22, 11.73], [5.34, 7.27, 11.72], [3.15, 5.89, 13.1], [7.4, 2.93, 13.56], [5.3, 7.45, 14.49], [5.29, 4.58, 14.8], [5.28, 1.68, 15.19], [3.16, 6.26, 16.06], [7.41, 3.32, 16.54], [7.41, 0.45, 17.17], [5.28, 5.11, 17.76], [5.29, 2.17, 18.33], [3.17, 6.86, 18.98], [3.17, 3.92, 19.54], [7.41, 0.98, 20.09], [5.29, 5.65, 20.69], [5.29, 2.76, 21.32], [3.17, 7.42, 21.77], [3.17, 4.51, 22.58], [7.41, 1.62, 23.0], [5.29, 6.32, 23.52], [9.52, 3.06, 2.01], [9.52, 5.93, 2.31], [11.64, 1.37, 3.31], [7.4, 4.33, 3.73], [7.41, 7.21, 4.44], [9.51, 2.52, 5.0], [9.52, 5.47, 5.54], [11.64, 0.77, 6.22], [11.63, 3.7, 6.76], [7.4, 6.63, 7.33], [9.5, 1.97, 7.94], [9.52, 4.87, 8.56], [11.63, 0.2, 8.98], [11.63, 3.11, 9.8], [7.42, 6.0, 10.21], [9.56, 1.26, 10.75], [9.53, 4.31, 11.74], [9.51, 7.36, 11.7], [7.41, 5.86, 13.13], [11.65, 2.99, 13.45], [9.51, 7.45, 14.48], [9.52, 4.58, 14.79], [9.53, 1.69, 15.14], [7.41, 6.25, 16.08], [11.65, 3.31, 16.5], [11.64, 0.43, 17.22], [9.53, 5.11, 17.77], [9.52, 2.17, 18.32], [7.41, 6.86, 18.98], [7.41, 3.93, 19.55], [11.64, 0.98, 20.1], [9.52, 5.65, 20.69], [9.52, 2.76, 21.32], [7.41, 7.42, 21.77], [7.41, 4.51, 22.58], [11.64, 1.62, 23.0], [9.52, 6.32, 23.51], [0.25, 8.35, 12.06]], "top_of_the_easiest_route_A": [[1.06, 1.81, 0.38], [1.06, 4.76, 0.58], [3.17, 0.18, 1.67], [-1.06, 6.21, 23.64], [3.17, 3.3, 24.41], [3.17, 0.32, 24.59], [5.29, 1.81, 0.38], [5.29, 4.76, 0.58], [7.41, 0.18, 1.67], [3.17, 6.21, 23.64], [7.41, 3.3, 24.41], [7.41, 0.32, 24.59], [9.52, 1.81, 0.38], [9.52, 4.76, 0.58], [11.64, 0.18, 1.67], [7.41, 6.21, 23.64], [11.64, 3.3, 24.41], [11.64, 0.32, 24.59], [3.17, 1.77, 0.35], [-1.06, 4.66, 0.65], [1.06, 0.19, 1.71], [1.06, 3.33, 24.52], [1.06, 0.33, 24.52], [7.41, 1.77, 0.35], [3.17, 4.66, 0.65], [5.29, 0.19, 1.71], [5.29, 3.33, 24.52], [5.29, 0.33, 24.52], [11.64, 1.77, 0.35], [7.41, 4.66, 0.65], [9.52, 0.19, 1.71], [9.52, 3.33, 24.52], [9.52, 0.33, 24.52], [3.18, 3.1, 2.01], [-1.06, 5.99, 2.51], [1.06, 1.38, 3.3], [1.06, 4.31, 3.75], [1.06, 7.22, 4.42], [3.18, 2.56, 5.03], [-1.05, 5.43, 5.54], [1.08, 0.78, 6.19], [1.08, 3.71, 6.77], [1.07, 6.62, 7.32], [3.19, 1.96, 7.99], [-1.04, 4.87, 8.52], [1.09, 0.19, 9.08], [1.08, 3.17, 9.8], [1.11, 6.11, 10.33], [3.08, 1.38, 10.83], [-1.05, 4.32, 11.61], [-0.69, 7.25, 11.75], [1.08, 5.82, 13.08], [1.03, 2.87, 13.37], [-1.1, 7.49, 14.33], [-1.07, 4.54, 14.78], [3.13, 1.66, 15.34], [1.04, 6.29, 16.02], [1.03, 3.34, 16.52], [1.04, 0.41, 17.18], [-1.07, 5.09, 17.76], [3.16, 2.18, 18.33], [1.04, 6.86, 18.92], [1.04, 3.92, 19.51], [1.05, 1.01, 20.08], [-1.07, 5.64, 20.71], [3.17, 2.77, 21.28], [1.05, 7.44, 21.83], [1.05, 4.46, 22.55], [1.06, 1.6, 23.02], [7.41, 3.1, 2.01], [3.18, 5.98, 2.52], [5.29, 1.38, 3.3], [5.3, 4.31, 3.76], [5.3, 7.22, 4.42], [7.41, 2.56, 5.02], [3.19, 5.45, 5.56], [5.3, 0.78, 6.19], [5.3, 3.7, 6.77], [5.31, 6.62, 7.3], [7.41, 1.98, 7.98], [3.18, 4.85, 8.52], [5.3, 0.13, 9.01], [5.31, 3.17, 9.78], [5.3, 6.02, 10.23], [7.56, 1.29, 10.81], [3.18, 4.3, 11.63], [3.08, 7.28, 11.78], [5.29, 5.79, 13.14], [5.26, 2.81, 13.33], [3.17, 7.46, 14.41], [3.16, 4.54, 14.8], [7.39, 1.64, 15.26], [5.27, 6.25, 16.06], [5.28, 3.32, 16.52], [5.27, 0.42, 17.15], [3.16, 5.08, 17.78], [7.39, 2.18, 18.32], [5.28, 6.85, 18.94], [5.28, 3.91, 19.52], [5.28, 1.01, 20.08], [3.16, 5.64, 20.72], [7.4, 2.76, 21.28], [5.28, 7.44, 21.84], [5.29, 4.46, 22.55], [5.29, 1.6, 23.02], [11.64, 3.1, 2.01], [7.41, 5.99, 2.52], [9.53, 1.38, 3.3], [9.53, 4.31, 3.75], [9.53, 7.22, 4.43], [11.65, 2.56, 5.02], [7.41, 5.45, 5.57], [9.53, 0.78, 6.17], [9.53, 3.71, 6.74], [9.53, 6.62, 7.34], [11.66, 1.99, 7.96], [7.42, 4.85, 8.53], [9.54, 0.18, 9.04], [9.52, 3.15, 9.77], [9.54, 6.02, 10.25], [11.65, 1.4, 10.87], [7.41, 4.3, 11.63], [7.28, 7.28, 11.79], [9.55, 5.95, 13.07], [9.52, 2.9, 13.39], [7.37, 7.47, 14.43], [7.4, 4.54, 14.77], [11.62, 1.65, 15.3], [9.51, 6.27, 16.05], [9.51, 3.34, 16.51], [9.51, 0.42, 17.17], [7.39, 5.07, 17.78], [11.62, 2.18, 18.33], [9.51, 6.85, 18.93], [9.51, 3.92, 19.51], [9.51, 1.02, 20.08], [7.4, 5.64, 20.72], [11.63, 2.77, 21.28], [9.52, 7.44, 21.84], [9.52, 4.46, 22.55], [9.52, 1.6, 23.02], [1.06, 3.06, 2.01], [1.06, 5.93, 2.31], [3.18, 1.38, 3.31], [-1.05, 4.34, 3.74], [-1.06, 7.2, 4.45], [1.08, 2.52, 5.01], [1.07, 5.48, 5.56], [3.2, 0.78, 6.22], [3.2, 3.72, 6.78], [-1.06, 6.62, 7.26], [1.09, 1.98, 7.96], [1.08, 4.88, 8.56], [3.25, 0.16, 9.14], [3.24, 3.12, 9.82], [-1.08, 6.08, 10.2], [1.02, 1.27, 10.78], [1.06, 4.28, 11.73], [-1.06, 5.79, 13.12], [3.11, 2.95, 13.49], [1.09, 7.46, 14.38], [1.04, 4.6, 14.79], [1.02, 1.71, 15.13], [-1.09, 6.3, 16.03], [3.15, 3.32, 16.52], [3.15, 0.43, 17.21], [1.04, 5.12, 17.75], [1.04, 2.17, 18.32], [-1.07, 6.86, 18.96], [-1.07, 3.92, 19.54], [3.17, 0.98, 20.09], [1.05, 5.65, 20.68], [1.05, 2.76, 21.32], [-1.06, 7.42, 21.76], [-1.06, 4.51, 22.57], [3.17, 1.62, 23.0], [1.06, 6.32, 23.51], [5.29, 3.06, 2.01], [5.29, 5.94, 2.32], [7.41, 1.37, 3.32], [3.18, 4.33, 3.74], [3.18, 7.21, 4.45], [5.29, 2.51, 5.01], [5.3, 5.48, 5.54], [7.4, 0.78, 6.21], [7.4, 3.7, 6.79], [3.2, 6.64, 7.33], [5.29, 1.93, 8.05], [5.3, 4.91, 8.53], [7.36, 0.21, 8.99], [7.35, 3.03, 9.87], [3.2, 5.99, 10.21], [5.3, 4.19, 11.72], [5.26, 7.26, 11.72], [3.2, 5.83, 13.12], [7.42, 2.96, 13.45], [5.28, 7.44, 14.49], [5.27, 4.56, 14.78], [5.27, 1.68, 15.1], [3.15, 6.27, 16.07], [7.4, 3.3, 16.49], [7.39, 0.43, 17.17], [5.28, 5.1, 17.75], [5.28, 2.16, 18.31], [3.16, 6.86, 18.96], [3.16, 3.93, 19.54], [7.4, 0.98, 20.08], [5.28, 5.65, 20.68], [5.28, 2.75, 21.31], [3.17, 7.42, 21.76], [3.17, 4.51, 22.58], [7.4, 1.62, 23.0], [5.29, 6.32, 23.51], [9.52, 3.05, 2.01], [9.52, 5.93, 2.31], [11.64, 1.37, 3.32], [7.41, 4.33, 3.73], [7.42, 7.21, 4.45], [9.52, 2.53, 5.0], [9.53, 5.46, 5.55], [11.65, 0.77, 6.22], [11.66, 3.71, 6.77], [7.43, 6.66, 7.34], [9.53, 1.99, 7.92], [9.55, 4.84, 8.53], [11.66, 0.2, 8.99], [11.66, 3.12, 9.82], [7.49, 6.03, 10.24], [9.6, 1.3, 10.69], [9.53, 4.43, 11.65], [10.44, 8.16, 12.14], [7.42, 5.88, 13.09], [11.61, 2.97, 13.43], [9.41, 7.48, 14.46], [9.53, 4.6, 14.77], [9.51, 1.69, 15.13], [7.39, 6.24, 16.07], [11.62, 3.32, 16.48], [11.63, 0.42, 17.22], [9.51, 5.11, 17.75], [9.51, 2.17, 18.31], [7.39, 6.86, 18.97], [7.4, 3.92, 19.54], [11.63, 0.98, 20.1], [9.52, 5.65, 20.68], [9.52, 2.76, 21.31], [7.4, 7.42, 21.77], [7.4, 4.51, 22.58], [11.64, 1.62, 22.99], [9.52, 6.32, 23.51], [1.09, 7.38, 11.7]]}, "run_times": ["search for forms and paths on the learned potential PET-MAD (251 atoms): 11,567 s on 16 vCPUs (Intel Xeon).", "r²SCAN relaxations of forms, paths and saddles in the DFT code, 18 runs (251 atoms): 26 to 301 s each on one H100.", "force constants on the learned potential PET-MAD, from which DFT's optimiser starts, 17 runs (251 atoms): 84 to 562 s each on 8 vCPUs (AMD EPYC, Intel Xeon).", "search for forms and paths on the learned potential PET-MAD, 13 runs (127 to 251 atoms): 2 to 3,135 s each on 8 vCPUs (AMD EPYC, Intel Xeon).", "r²SCAN single point, with a search for lower electronic states, in the DFT code, 10 runs (251 to 252 atoms): 75 to 215 s each on one H100.", "PBEsol stresses of the perfect crystal, for its lattice, in the DFT code (2 atoms): 5 s on 16 vCPUs (AMD EPYC).", "PBEsol single point, with a search for lower electronic states, in the DFT code, 4 runs (251 to 252 atoms): 37 to 48 s each on one H100.", "RPBE stresses of the perfect crystal, for its lattice, in the DFT code (2 atoms): 5 s on 16 vCPUs (AMD EPYC).", "RPBE single point, with a search for lower electronic states, in the DFT code, 4 runs (251 to 252 atoms): 38 to 47 s each on one H100.", "r²SCAN relaxations of forms, paths and saddles in the DFT code, 6 runs (127 atoms): 320 to 1,824 s each on 8 vCPUs (AMD EPYC).", "r²SCAN single point, with a search for lower electronic states, in the DFT code, 4 runs (127 to 128 atoms): 266 to 416 s each on 16 vCPUs (AMD EPYC).", "PBEsol single point, with a search for lower electronic states, in the DFT code, 2 runs (127 atoms): 20 to 23 s each on one H200.", "RPBE single point, with a search for lower electronic states, in the DFT code, 2 runs (127 atoms): 18 to 23 s each on one H200.", "PBEsol single point, with a search for lower electronic states, in the DFT code (128 atoms): 151 s on 16 vCPUs (AMD EPYC).", "RPBE single point, with a search for lower electronic states, in the DFT code (128 atoms): 141 s on 16 vCPUs (AMD EPYC)."]}